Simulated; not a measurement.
{"formula": "HgBeSe2", "space_group": "I-42d", "property": "band gap", "method": {"name": "HSE06, without phonons or spin–orbit coupling, but for the values that name the coupling", "program": "dft", "known_error": "In our tests on 150 semiconductors to which it gave 1 to 4 eV, HSE06 missed the measured gap by 0.3 eV on average, and was up to about 1 eV too narrow in ionic ones."}, "notes": ["The change that spin–orbit coupling makes to the gap is from HSE06 made self-consistent with it.", "In our tests on 16 gaps under 4 eV, HSE06 with the coupling was 0.2 eV narrower than measured on average, and it can be 1 eV narrower in an ionic crystal."], "values": {"band_gap_eV": 1.86, "gap_type": "direct", "valence_top_at": "Γ", "conduction_bottom_at": "Γ", "least_direct_gap_eV": 1.86, "band_gap_with_spin_orbit_eV": 1.76, "least_direct_gap_with_spin_orbit_eV": 1.76}, "structure": {"cell": {"a": 5.743, "c": 10.849}, "sites": [["Hg", "4a", 0, 0, 0], ["Be", "4b", 0, 0, 0.5], ["Se", "8d", 0.3128, 0.25, 0.125]], "relaxed_in": "r²SCAN", "starting_structure": "a calculated one from the Alexandria database"}, "ground_state": {"method": "r²SCAN", "program": "dft", "energy_above_hull_meV_per_atom": 30, "band_gap_eV": 1.37, "band_gap_with_spin_orbit_eV": 1.29, "magnetic_order": "none"}, "run_times": {"this_property": ["HSE06 single point with band energies (8 atoms, 75 k-points, bands at 1 k-point): 27 s on 16 vCPUs (AMD EPYC).", "HSE06 single point (8 atoms, 3×3×3 k-mesh): 7 s on 16 vCPUs (AMD EPYC).", "HSE06+SOC single point (8 atoms, 3×3×3 k-mesh): 29 s on 16 vCPUs (AMD EPYC).", "Together these used 17 vCPU-minutes."]}}